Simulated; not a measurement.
{"formula": "Ba3Mo2O9", "space_group": "R-3c", "property": "band gap", "method": {"name": "HSE06, without phonons or spin–orbit coupling, but for the values that name the coupling", "program": "dft"}, "notes": ["HSE06's band edges were sought on its k-mesh, at points where the ground state's bands lie at or near their edges, and where its own levels pointed to a narrower gap. So a place that symmetry doesn't fix is usually taken from those bands, and is only rough.", "Coordinates of k are in the reciprocal axes of the conventional cell."], "values": {"band_gap_eV": 4.22, "gap_type": "indirect", "valence_top_at": "Γ", "conduction_bottom_at": "zone-boundary point k = (0, 0.5, 1)", "least_direct_gap_eV": 4.27, "least_direct_gap_at": "near k = (0.19, 0.19, 0)", "band_gap_with_spin_orbit_eV": 4.21}, "structure": {"cell": {"a": 10.131, "c": 13.934}, "sites": [["Ba", "18e", 0.327, 0, 0.25], ["Mo", "12c", 0, 0, 0.1441], ["O", "18e", 0.8537, 0, 0.25], ["O", "36f", 0.0004, 0.161, 0.4102]], "relaxed_in": "r²SCAN", "starting_structure": "a calculated one from the Alexandria database"}, "ground_state": {"method": "r²SCAN", "program": "dft", "energy_above_hull_meV_per_atom": 8, "band_gap_eV": 3.13, "magnetic_order": "none"}, "notes_on_the_results": {"notes": ["The gap with spin–orbit coupling is HSE06's, less the 0.01 eV that the coupling takes from the gap in r²SCAN on this structure."], "on_the_method": {"known_error": "In our tests on 35 oxides of early transition metals to which it gave over 4 eV, HSE06's gap was always wider than the measured one, mostly an edge of absorption, by 1.0 eV on average."}}, "run_times": {"this_property": ["HSE06 single point with band energies (28 atoms, 3×3×3 k-mesh, bands at 2 k-points): 53 s on 16 vCPUs (Intel Xeon).", "r²SCAN+SOC single point with band energies (28 atoms, 3×3×3 k-mesh, with a search for the band edges over many further k-points): 19 s on 16 vCPUs (AMD EPYC).", "Together these used 19 vCPU-minutes.", "Of these, the runs added for a study of the band edges with spin–orbit coupling (methods run: r²SCAN+SOC) used 5.1 vCPU-minutes.", "A calculation may also rest on runs that weren't added for it."]}}